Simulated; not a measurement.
{"material": "amorphous Si₆₀Ca₂₉Mg₁₁ oxynitride with 53% N", "family": "silicate glasses and oxynitrides", "design": {"base": "Si", "second": "Ca", "second_percent": 29, "third": "Mg", "third_percent": 11, "fourth": null, "fourth_percent": 0, "nitrogen": 53}, "nominal_atomic_percent": {"Ca": 12.8, "Mg": 4.86, "N": 29.6, "O": 26.25, "Si": 26.49}, "method": "One cell of this glass, which learned potentials quenched from the melt and DFT then relaxed. One cell's values scatter about the glass's. Springs kept the hot anions from pairing. So fast a quench leaves more disorder than a real glass has, and the composition may really crystallise or unmix. VASP then calculated the cells in r²SCAN+rVV10 at one k-point, without spin. A cell counts as relaxed if no force is over 0.15 eV/Å. A learned potential proposes how the ions follow a strain or a field, and directions in which it slides are pinned. That can leave one cell's modulus a fifth too high. The moduli are Voigt's averages, an upper bound. Neighbours are counted within 1.32 times the cation's usual distance to its three nearest anions, and their means are over the cations. The mean bond length averages each kind of bond's median. The formation energy is from the elements' crystals and molecules, whose runs had their own cutoff and k-meshes, with no correction. The electrons' responses are plain r²SCAN's. The spectrum is of independent electrons on a finer mesh, with the empty bands raised by HSE06's shift. Tauc's line is fitted where α is 30,000 to 200,000 per cm, and no gap is given where it ends well below the cells' lowest transitions. The index is at 633 nm, from ε∞ in a finite field, with that spectrum's dispersion.", "check_against_measurements": {"summary": "Against measurements on dense films and bulk glasses of oxides and oxynitrides, this method's mean error, and its root-mean-square error in a change, were: density 1% low and 5% (45 cases); Young's modulus 18% low and 21% (29 cases); index 1% high and 3% (34 cases); dielectric constant κ 3% low and 37% (76 cases); Tauc gap 13% low and 23% (31 cases, and 1 with no value). Over amorphous materials of all sorts, they were 1% high and 2% for 50 bond lengths, and 1% high and 13% for 53 coordination numbers. No formation energy or thermal conductivity was compared.", "properties": {"density": {"bar": "met", "least_change_taken_as_resolved": "12%"}, "Young's modulus": {"bar": "missed, with an error in a change of 21% (23% among films), against a bar of 11% and 64% for predicting no change", "least_change_taken_as_resolved": "26%"}, "refractive index": {"bar": "missed, with an error in a change of 4.1% among films, against a bar of 3.5% and 19% for predicting no change", "least_change_taken_as_resolved": "7%"}, "dielectric constant κ": {"bar": "missed, with an error in a change of 37% (45% among films), against a bar of 15% and 90% for predicting no change", "least_change_taken_as_resolved": "45%"}, "Tauc gap": {"bar": "missed, with an error in a change of 23%, against a bar of 9% and 39% for predicting no change", "least_change_taken_as_resolved": "26%"}, "mean bond length": {"bar": "missed, with an error in a change of 2.7% among films, against a bar of 2% and 22% for predicting no change", "least_change_taken_as_resolved": "4%"}, "mean coordination number": {"bar": "missed, with an error in a change of 13% (15% among films), against a bar of 10% and 69% for predicting no change", "least_change_taken_as_resolved": "17%"}}}, "atoms_in_the_cell": {"Ca": 13, "Mg": 5, "N": 30, "O": 25, "Si": 26}, "density_g_per_cm3": 2.907, "youngs_modulus_gpa": 114.893, "mean_coordination": 4.705, "mean_bond_length_angstrom": 2.05, "formation_energy_ev_per_atom": -2.064, "static_dielectric_constant": 10.217, "refractive_index": 1.854, "tauc_gap_ev": 4.923, "bulk_modulus_gpa": 87.456, "shear_modulus_gpa": 44.844, "electronic_dielectric_constant": 3.346, "hse06_gap_between_levels_at_gamma_ev": 4.219, "failures": [], "structure_from_the_learned_potential": {"cubic_cell_side_angstrom": 10.802, "positions_angstrom": {"Ca": [[2.743, 4.125, 6.804], [4.389, 10.083, 7.893], [7.33, 10.054, 1.684], [3.61, 4.744, 10.78], [0.226, 5.742, 9.932], [7.902, 8.013, 7.092], [2.477, 10.662, 4.5], [2.2, 8.434, 0.556], [7.547, 0.414, 8.78], [10.658, 7.246, 5.55], [6.921, 2.618, 3.487], [1.972, 2.194, 1.448], [10.089, 8.06, 1.733]], "Mg": [[2.771, 7.636, 7.039], [5.298, 2.183, 6.781], [7.688, 6.532, 3.259], [1.978, 1.311, 7.082], [7.182, 5.042, 0.837]], "N": [[0.717, 2.702, 7.924], [0.705, 1.485, 3.538], [3.222, 5.007, 2.27], [9.304, 4.518, 0.295], [3.953, 6.047, 5.924], [3.803, 1.762, 2.928], [4.709, 7.598, 7.994], [9.428, 9.381, 5.756], [6.945, 3.714, 9.988], [5.91, 6.119, 10.079], [0.166, 8.28, 10.217], [8.785, 5.837, 5.739], [4.537, 3.831, 8.602], [9.588, 1.999, 1.612], [9.45, 10.201, 2.883], [9.253, 1.247, 6.951], [7.944, 3.475, 5.687], [7.608, 7.217, 1.325], [9.222, 2.1, 9.56], [9.047, 10.465, 10.745], [0.541, 4.057, 2.442], [2.856, 1.519, 8.857], [8.149, 8.161, 9.443], [8.615, 4.481, 3.037], [10.287, 9.665, 8.238], [6.624, 1.2, 5.572], [4.153, 2.307, 0.226], [3.497, 1.917, 5.916], [9.037, 4.116, 8.129], [6.561, 5.399, 7.501]], "O": [[4.638, 10.025, 5.513], [1.77, 8.916, 2.745], [3.328, 6.959, 10.26], [6.257, 1.181, 1.808], [2.224, 3.577, 4.466], [1.39, 6.439, 3.74], [10.541, 3.829, 4.991], [0.889, 0.062, 6.216], [5.605, 8.56, 10.469], [5.637, 5.936, 3.467], [6.683, 9.846, 7.084], [9.086, 7.773, 3.752], [4.8, 3.753, 4.34], [0.875, 7.14, 7.755], [5.465, 1.256, 8.597], [1.076, 6.402, 1.183], [6.072, 7.294, 5.577], [0.69, 1.272, 10.515], [8.871, 1.599, 4.207], [1.959, 8.361, 5.35], [5.647, 3.815, 1.919], [1.645, 3.731, 10.278], [2.319, 9.135, 8.439], [3.871, 7.716, 3.675], [7.14, 9.621, 4.297]], "Si": [[4.763, 7.343, 9.657], [4.675, 4.665, 2.954], [8.576, 3.677, 9.794], [9.865, 2.541, 7.99], [5.995, 4.677, 9.025], [4.913, 2.044, 1.643], [8.828, 9.338, 4.207], [6.223, 10.328, 5.566], [9.704, 3.814, 1.79], [8.201, 1.77, 5.707], [9.513, 9.15, 9.749], [0.757, 3.124, 3.921], [9.038, 4.461, 4.713], [0.805, 8.58, 8.619], [9.938, 1.004, 3.06], [3.608, 2.579, 4.397], [8.045, 4.764, 6.864], [2.247, 7.859, 3.853], [9.835, 1.175, 0.059], [4.318, 2.209, 9.354], [7.055, 7.546, 10.588], [10.21, 10.498, 6.724], [4.795, 6.802, 4.633], [1.596, 5.445, 2.382], [5.328, 6.486, 6.898], [1.486, 2.345, 9.41]]}}, "structure_relaxed_by_dft": {"cubic_cell_side_angstrom": 10.78, "positions_angstrom": {"Ca": [[2.731, 4.119, 6.82], [4.382, 10.046, 7.915], [7.302, 10.03, 1.688], [3.639, 4.697, 10.77], [0.293, 5.697, 9.913], [7.892, 7.99, 7.066], [2.456, 10.654, 4.484], [2.207, 8.436, 0.488], [7.559, 0.368, 8.743], [10.643, 7.249, 5.504], [6.927, 2.654, 3.482], [1.958, 2.206, 1.47], [10.083, 8.051, 1.721]], "Mg": [[2.752, 7.64, 6.995], [5.298, 2.178, 6.798], [7.662, 6.524, 3.23], [1.987, 1.293, 7.074], [7.189, 5.065, 0.815]], "N": [[0.737, 2.688, 7.928], [0.708, 1.497, 3.561], [3.222, 4.999, 2.256], [9.309, 4.523, 0.3], [3.942, 6.047, 5.89], [3.793, 1.766, 2.94], [4.68, 7.583, 7.963], [9.399, 9.367, 5.735], [6.941, 3.723, 9.98], [5.854, 6.105, 10.057], [0.126, 8.219, 10.174], [8.768, 5.842, 5.741], [4.537, 3.787, 8.588], [9.578, 2.005, 1.616], [9.442, 10.186, 2.872], [9.237, 1.245, 6.943], [7.934, 3.473, 5.681], [7.568, 7.218, 1.302], [9.217, 2.09, 9.554], [9.039, 10.433, 10.748], [0.552, 4.056, 2.452], [2.869, 1.448, 8.862], [8.043, 8.214, 9.412], [8.61, 4.492, 3.037], [10.237, 9.64, 8.219], [6.604, 1.2, 5.558], [4.143, 2.26, 0.245], [3.5, 1.933, 5.933], [9.026, 4.102, 8.117], [6.546, 5.398, 7.492]], "O": [[4.608, 10.002, 5.501], [1.771, 8.916, 2.678], [3.245, 6.873, 10.178], [6.271, 1.19, 1.843], [2.236, 3.59, 4.479], [1.398, 6.445, 3.723], [10.536, 3.857, 5.0], [0.896, 0.039, 6.219], [5.491, 8.535, 10.45], [5.632, 5.933, 3.446], [6.666, 9.812, 7.055], [9.066, 7.754, 3.73], [4.817, 3.745, 4.329], [0.855, 7.119, 7.694], [5.485, 1.232, 8.603], [1.08, 6.391, 1.172], [6.066, 7.295, 5.557], [0.7, 1.229, 10.518], [8.854, 1.607, 4.2], [1.956, 8.379, 5.302], [5.634, 3.8, 1.904], [1.668, 3.676, 10.285], [2.296, 9.097, 8.456], [3.877, 7.728, 3.638], [7.115, 9.605, 4.268]], "Si": [[4.69, 7.3, 9.618], [4.672, 4.656, 2.943], [8.57, 3.67, 9.784], [9.859, 2.534, 7.98], [5.981, 4.66, 9.006], [4.912, 2.03, 1.662], [8.804, 9.323, 4.187], [6.197, 10.308, 5.543], [9.696, 3.814, 1.794], [8.18, 1.767, 5.7], [9.464, 9.122, 9.731], [0.768, 3.137, 3.936], [9.025, 4.473, 4.716], [0.77, 8.544, 8.59], [9.925, 1.01, 3.063], [3.613, 2.584, 4.41], [8.032, 4.761, 6.859], [2.25, 7.87, 3.805], [9.818, 1.166, 0.079], [4.318, 2.168, 9.356], [6.974, 7.548, 10.556], [10.183, 10.476, 6.709], [4.787, 6.805, 4.606], [1.599, 5.441, 2.373], [5.31, 6.476, 6.874], [1.501, 2.287, 9.407]]}}, "run_times": ["melt and quench on the learned potential PET-MAD-S 1.6 (with VASP's single points, to correct its pressure), 6 runs (99 to 102 atoms): 7,557 to 8,608 s each on 4 vCPUs (AMD EPYC).", "r²SCAN+rVV10 relaxation in VASP, 6 runs (99 to 102 atoms): 465 to 1,894 s each on 16 vCPUs (AMD EPYC, Intel Xeon).", "r²SCAN response to a field in VASP, 4 runs (99 to 102 atoms): 676 to 1,509 s each on 16 vCPUs (AMD EPYC, Intel Xeon).", "r²SCAN+rVV10 force constants in VASP, 4 runs (99 to 102 atoms): 393 to 797 s each on 16 vCPUs (AMD EPYC, Intel Xeon).", "r²SCAN+rVV10 elastic constants in VASP, 6 runs (99 to 102 atoms): 664 to 1,036 s each on 16 vCPUs (AMD EPYC, Intel Xeon).", "HSE06 levels in VASP, 4 runs (99 to 102 atoms): 161 to 203 s each on 16 vCPUs (AMD EPYC).", "r²SCAN optical spectrum in VASP, 4 runs (99 to 102 atoms): 392 to 840 s each on 16 vCPUs (AMD EPYC, Intel Xeon)."]}